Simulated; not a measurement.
{"formula": "FePd6Pt3", "space_group": "P2_1/m", "property": "electric field gradients and quadrupole couplings", "method": {"name": "r²SCAN", "program": "our DFT code", "known_error": "These runs use our DFT code's usual PAW data, as the ground state did."}, "notes": ["The gradients are for atoms at rest. Vzz is the tensor's principal value of largest size. A coupling is the size of eQVzz/h, for the isotope's tabulated quadrupole moment Q (Stone, IAEA, INDC(NDS)-0833, 2021). A site's number counts its element's sites in the structure's order.", "Spin–orbit coupling is left out, which can move the gradients at and beside Pt. In our tests it moved some heavy elements' by next to nothing, and Bi's in Bi₂Se₃ by over half.", "The gradients are those of the magnetic state, whose order, uneven filling of the orbitals or slight distortion can give a site a gradient or an asymmetry that the structure's symmetry forbids. Where it makes a site's atoms differ, the largest is given. An NQR line leaves out the hyperfine field of that order, which would split it.", "The remaining notes are on the crystal's structure and ground state.", "r²SCAN puts the magnetic metals Cr, Fe and Co too low in energy beside many of their compounds, so one that has been made can seem unstable, most of all where that element is among its competing phases.", "r²SCAN can give a metal moments that are too large, or that the real one lacks, and can choose the wrong order."], "caution": "Some of these results are doubtful; see the notes after them.", "structure": {"cell": {"a": 8.68, "b": 3.912, "c": 8.726, "beta": 90.57}, "sites": [["Fe", "2e", 0.0556, 0.25, 0.3893], ["Pd", "2e", 0.1353, 0.25, 0.6846], ["Pd", "2e", 0.3435, 0.25, 0.3021], ["Pd", "2e", 0.5523, 0.25, 0.9007], ["Pd", "2e", 0.768, 0.25, 0.5032], ["Pd", "2e", 0.8501, 0.25, 0.8003], ["Pd", "2e", 0.9522, 0.25, 0.1051], ["Pt", "2e", 0.2497, 0.25, 0.9926], ["Pt", "2e", 0.4497, 0.25, 0.5995], ["Pt", "2e", 0.6521, 0.25, 0.2052]], "relaxed_in": "r²SCAN", "starting_structure": "a calculated one from the Alexandria database"}, "values": {"sites": {"Fe": {"Vzz_1e21_V_per_m2": -1.02, "asymmetry": 0.37}, "Pd1": {"Vzz_1e21_V_per_m2": 2.67, "asymmetry": 0.32, "isotope": "105Pd", "quadrupole_coupling_size_MHz": 42.7, "highest_NQR_line_MHz": 12.6}, "Pd2": {"Vzz_1e21_V_per_m2": 1.35, "asymmetry": 0.14, "isotope": "105Pd", "quadrupole_coupling_size_MHz": 21.6, "highest_NQR_line_MHz": 6.44}, "Pd3": {"Vzz_1e21_V_per_m2": 1.32, "asymmetry": 0.03, "isotope": "105Pd", "quadrupole_coupling_size_MHz": 21.1, "highest_NQR_line_MHz": 6.33}, "Pd4": {"Vzz_1e21_V_per_m2": 2.78, "asymmetry": 0.47, "isotope": "105Pd", "quadrupole_coupling_size_MHz": 44.4, "highest_NQR_line_MHz": 12.8}, "Pd5": {"Vzz_1e21_V_per_m2": -0.72, "asymmetry": 0.64, "isotope": "105Pd", "quadrupole_coupling_size_MHz": 11.4, "highest_NQR_line_MHz": 3.21}, "Pd6": {"Vzz_1e21_V_per_m2": 1.44, "asymmetry": 0.03, "isotope": "105Pd", "quadrupole_coupling_size_MHz": 23.0, "highest_NQR_line_MHz": 6.88}, "Pt1": {"Vzz_1e21_V_per_m2": 1.21, "asymmetry": 0.29, "Vzz_axis": "along b"}, "Pt2": {"Vzz_1e21_V_per_m2": -1.49, "asymmetry": 0.75, "Vzz_axis": "at 37° to its shortest bond (to Pd)"}, "Pt3": {"Vzz_1e21_V_per_m2": -2.54, "asymmetry": 0.35, "Vzz_axis": "at 85° to its shortest bond (to Pt)"}}}, "ground_state": {"method": "r²SCAN", "program": "our DFT code", "energy_above_hull_meV_per_atom": 39, "magnetic_order": "ferromagnetic"}, "notes_on_the_results": {"notes": ["At Pt1, a coarser mesh of k-points changes the gradient by 19%.", "At Pt2, a coarser mesh of k-points changes the gradient by 13%.", "At Pt3, a coarser mesh of k-points changes the gradient by 6%.", "By Löwdin's projections in our DFT code, Pt1's d orbitals hold 9.00 electrons, and dxy + dx²−y² − (dxz + dyz)/2 − dz² is +0.03, with z along the axis of Vzz; Pt2's d orbitals hold 9.00 electrons, and dxy + dx²−y² − (dxz + dyz)/2 − dz² is −0.08, with z along the axis of Vzz; Pt3's d orbitals hold 8.99 electrons, and dxy + dx²−y² − (dxz + dyz)/2 − dz² is −0.11, with z along the axis of Vzz. These counts move charge from anions to cations, so they compare only between sites with like neighbours, and to about 0.03 electron. A positive imbalance makes Vzz more positive, but uneven p orbitals, which aren't counted, often outweigh it.", "The gradient at Pd1, Pd2, Pd3, Pd4, Pd5, Pd6, Pt1, Pt2 and Pt3 is what is left of large parts that cancel. In our repeats of gradients over 0.3 × 10²¹ V/m² that passed our other checks, our DFT code's and VASP's sizes differed by over a quarter at 3 of 36 sites of Pd.", "At Fe, Pd1, Pd2, Pd3, Pd4, Pd5 and Pd6, a coarser mesh of k-points may change the gradient by up to a quarter, or by 0.04 × 10²¹ V/m² where it is small.", "We haven't compared a gradient at Pt1, Pt2 and Pt3 with measurement, so the known error doesn't cover it."]}, "run_times": {"this_property": ["Our DFT code, r²SCAN single point with electric field gradients (20 atoms, 640 k-points, spin-polarised): 5.8 min on 16 vCPUs (Intel Xeon).", "Our DFT code, r²SCAN single point with electric field gradients on a coarser k-mesh as a check (20 atoms, 288 k-points, spin-polarised): 99 s on 16 vCPUs (Intel Xeon).", "Our DFT code, r²SCAN single point (20 atoms, 288 k-points, spin-polarised): 4.0 min on 16 vCPUs (Intel Xeon).", "Together these used 3.0 vCPU-hours."]}}